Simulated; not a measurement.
{"formula": "RuSi", "space_group": "Pm-3m", "property": "phonon-limited electrical resistivity", "method": {"name": "Harmonic phonons and their coupling to the electrons by linear response in r²SCAN, without spin–orbit coupling, and then the Boltzmann equation, whose result our own script scales to the converged plasma energy", "program": "dft", "known_error": "In our tests it gave 0.35 to 1.6 times the measured resistivities of 37 compounds, and typically 0.85 times."}, "notes": ["The mesh of phonons stands for a supercell 12 Å wide. The electrons' smearing of 0.4 eV, with which the phonons were calculated, can hide a weak charge-density wave.", "The wire is a square one along an edge of the cubic cell, whose walls scatter every electron diffusely. Wires in other directions may differ: in our two tests on cubic metals, they gave up to 7% more in NiAl, and about twice as much in ReO₃.", "In our tests on 20 superconductors, λ in r²SCAN was typically 1.5 times the value inferred from experiment.", "The remaining notes are on the crystal's structure and ground state.", "A real form can lie above another if it is made at high pressure or temperature. DFT can also misrank two forms, as r²SCAN puts rutile above anatase, and hcp Co above bcc."], "values": {"resistivity_300K_microohm_cm": 4.6, "resistivity_rise_300K_percent_per_K": 0.38, "resistivity_77K_microohm_cm": 0.63, "resistivity_of_8nm_wire_along_best_of_three_axes_300K_microohm_cm": 25, "current_weighted_mean_free_path_300K_nm": 44, "drude_lifetime_300K_fs": 33, "electronic_thermal_conductivity_by_wiedemann_franz_300K_W_per_m_K": 160, "plasma_energy_eV": 5.7, "root_mean_square_fermi_speed_1e6_m_per_s": 1.18, "states_of_both_spins_at_fermi_level_per_eV_per_atom": 0.11, "electron_phonon_coupling_lambda": 0.15, "transport_electron_phonon_coupling": 0.16, "phonon_energy_below_which_half_of_the_transport_coupling_lies_meV": 17, "phonon_energy_below_which_half_of_the_resistivity_at_77K_lies_meV": 13}, "structure": {"cell": {"a": 2.913}, "sites": [["Ru", "1a", 0, 0, 0], ["Si", "1b", 0.5, 0.5, 0.5]], "relaxed_in": "r²SCAN", "starting_structure": "a calculated one from the Materials Project"}, "ground_state": {"method": "r²SCAN", "program": "dft", "energy_above_hull_meV_per_atom": 10, "magnetic_order": "none"}, "notes_on_the_results": {"notes": ["In μΩ cm, the resistivity is 1207 times the transport coupling, λ_tr, over the square of the plasma energy in eV, times 0.93 for how fully 300 K excites the phonons, and times 0.86 for the rest: the current favours the states that scatter least, and the bands change within kT of the Fermi level. The rise with temperature and the value at 77 K are by Ziman's formula, which at 77 K lay 10 to 80% above the full Boltzmann equation in our tests.", "The mean free path isn't scaled to the converged plasma energy, and its convergence with the mesh for the Fermi surface wasn't checked. With an eighth of the points on the mesh for the Fermi surface, the resistivity comes out within 1%, and the wire's differs by 6%. The density of states on the mesh for the Fermi surface is 4% above the converged one, so λ is probably about as much too high. The phonons' own mesh wasn't refined. The phonons were calculated directly at only some of the wavevectors that would double the primitive cell, so an instability there could be missed. They are only interpolated at q = (0.5, 0, 0) and q = (0.5, 0.5, 0) in the reciprocal axes of the cell that is given.", "The remaining notes are on the crystal's structure and ground state.", "The crystal lies 10 meV per atom above another structure of this formula, one from the Materials Project in space group P2_13."]}, "run_times": {"this_property": ["r²SCAN single point (2 atoms, 500 k-points): 3 s on 4 vCPUs (AMD EPYC).", "r²SCAN relaxation, 2 runs (2 atoms): 5 s (3,456 k-points, 4 steps) and 5 s (8,788 k-points, 2 steps) on 4 vCPUs (AMD EPYC).", "r²SCAN DFPT electron–phonon coupling with its ground state, Boltzmann resistivity and Eliashberg equations (2 atoms, 1,458 k-points, 54-point q-mesh, 27,648-point fine k- and q-mesh): 97 s on 16 vCPUs (AMD EPYC).", "Together these used 27 vCPU-minutes."]}}